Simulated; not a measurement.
{"formula": "CuBe2GaTe4", "space_group": "I-42m", "property": "pair of antisites", "of": {"defect": "Be and Cu on each other's sites", "charge": 0}, "method": {"name": "r²SCAN+rVV10 supercell, relaxed in a fixed cell", "program": "dft", "known_error": "It wasn't checked against measurement; in our tests larger cells changed it by up to 0.52 eV, and may change it by more where the two atoms aren't neighbours or leave their sites."}, "notes": ["Two nearby atoms of unlike elements, from among Be, Cu, Ga and Te, were exchanged in a supercell of 64 atoms that repeats every 11.6 Å, and all atoms were relaxed in the fixed cell.", "Only the neutral defect was calculated, though in a crystal with a gap a charged one may cost less.", "The values leave out spin–orbit coupling.", "The remaining notes are on the crystal's structure and ground state.", "r²SCAN+rVV10 puts Cu's and Ag's filled d levels too high, so such a compound's gap is typically 0.6 to 1.1 eV too narrow, and can close.", "With spin–orbit coupling a gap in r²SCAN+rVV10 is usually too narrow, so it needn't be nearer the real one than the gap without."], "values": {"energy_to_exchange_two_nearby_atoms_eV": 0.18}, "structure": {"cell": {"a": 5.818, "c": 11.63}, "sites": [["Cu", "2a", 0, 0, 0], ["Be", "4d", 0, 0.5, 0.25], ["Ga", "2b", 0, 0, 0.5], ["Te", "8i", 0.2443, 0.2443, 0.1332]], "relaxed_in": "r²SCAN+rVV10", "starting_structure": "a calculated one, made by putting other elements into a structure from the Materials Project or the Crystallography Open Database and relaxing it with the learned potential PET-OMat"}, "ground_state": {"method": "r²SCAN+rVV10", "program": "dft", "energy_above_hull_meV_per_atom": 18, "magnetic_order": "none"}, "notes_on_the_results": {"notes": ["The cheapest pair that stays exchanged is Be–Cu (4.11 Å), whose exchange takes 0.18 eV.", "The mean distance to the atoms that were nearest to each site goes from 2.47 to 2.54 Å with Cu on Be's site (4 Te) and from 2.54 to 2.46 Å with Be on Cu's site (4 Te).", "The crystal's gap in r²SCAN+rVV10 is 1.06 eV, and the swap leaves no level deep in it, and no free electrons or holes.", "A learned potential (PET-OMat) gave DFT its first guesses, and found no other low minimum by pushing the atoms around this pair, leaving aside any in which it goes back. Also relaxed: Be–Ga (4.11 Å), 0.01 eV higher; Cu–Ga (4.11 Å), 0.82 eV higher; Ga–Te (4.72 Å) from a pushed guess, 5.75 eV higher; Ga–Te (4.72 Å) from its first guess, 5.82 eV higher; Ga–Te (4.83 Å), 5.88 eV higher; Be–Te (4.84 Å) from its first guess, 6.00 eV higher; Be–Te (4.84 Å) from a pushed guess, 6.32 eV higher; Cu–Te (4.87 Å), 6.66 eV higher; Cu–Te (4.76 Å), 7.02 eV higher. Cu–Te (2.54 Å), Be–Te (2.47 Å) and Ga–Te (2.61 Å) don't count, since on relaxing one of the two atoms goes back to its own site. Further pairs were relaxed only with that potential, which puts Be–Te (4.91 Å) and Be–Te (4.76 Å) higher, though it can misrank them."]}, "run_times": {"this_property": ["The learned potential PET-OMat, relaxations of a supercell with an antisite pair, 2 runs (64 atoms): 39 s (6 defect positions) and 90 s (7 defect positions) on 16 vCPUs.", "r²SCAN+rVV10 relaxation in a fixed cell, 16 runs (64 atoms, 9 k-points): from 35 s (4 steps) to 4.5 min (23 steps) on 16 vCPUs (AMD EPYC), summing to 28 min.", "r²SCAN+rVV10 single point, 30 runs (64 atoms): from 36 s (16 k-points) to 1.8 min (9 k-points, spin-polarised) on 16 vCPUs (AMD EPYC), summing to 34 min.", "r²SCAN+rVV10 single point, 2 runs (8 atoms): 8 s (72 k-points) and 10 s (128 k-points) on 4 vCPUs (AMD EPYC).", "Together these used 17 vCPU-hours.", "Its runs, timed or not, include those on the perfect crystal."]}}